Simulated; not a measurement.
{"formula": "(NH4)2Be2NiF8·6H2O", "space_group": "P2_1/c", "property": "magnetic ground state among collinear orders", "method": {"name": "r²SCAN+U+rVV10 (U = 2.4 eV on Ni)", "program": "dft", "known_error": "On oxides and halides with a U in our tests, it told rightly whether a magnet has a net moment or is an antiferromagnet in 158 of 184, missed measured ordered moments by 0.3 μB on average, and gave an order to 10 of 11 that really have none. Its competing phases and elements may have used any of our builds. Put on one zero, their energies agreed within 0.13 meV per atom in nine of ten, but about one magnetic run in fifty ended in another state."}, "notes": ["The moments are spins alone, and a site's is that within a sphere whose radius is about 0.4 of its atom's shortest bond.", "In our tests on five chlorides and bromides, the gap in r²SCAN with a U was up to 1.5 eV too narrow. We have tested no fluoride, whose gap may be several eV too narrow."], "caution": "Some of these results are doubtful; see the notes after them.", "structure": {"cell": {"a": 5.924, "b": 12.428, "c": 9.154, "beta": 107.33}, "sites": [["N", "4e", 0.3898, 0.1399, 0.6369], ["H", "4e", 0.0362, 0.1795, 0.8606], ["H", "4e", 0.0442, 0.5925, 0.769], ["H", "4e", 0.1082, 0.1319, 0.2441], ["H", "4e", 0.2444, 0.1621, 0.5483], ["H", "4e", 0.3395, 0.0944, 0.2075], ["H", "4e", 0.3379, 0.6458, 0.539], ["H", "4e", 0.3522, 0.5586, 0.4184], ["H", "4e", 0.356, 0.0685, 0.6838], ["H", "4e", 0.4323, 0.1979, 0.7207], ["H", "4e", 0.5311, 0.1272, 0.5954], ["Be", "4e", 0.2415, 0.6407, 0.0977], ["Ni", "2a", 0, 0, 0], ["O", "4e", 0.0544, 0.1039, 0.8371], ["O", "4e", 0.173, 0.1129, 0.1611], ["O", "4e", 0.3157, 0.5688, 0.5148], ["F", "4e", 0.0035, 0.6841, 0.1141], ["F", "4e", 0.2065, 0.5782, 0.9471], ["F", "4e", 0.3625, 0.5662, 0.2349], ["F", "4e", 0.4155, 0.7346, 0.1029]], "relaxed_in": "r²SCAN+U+rVV10 (U = 2.4 eV on Ni)", "starting_structure": "a calculated one from the Materials Project"}, "values": {"magnetic_order": "ferromagnetic", "kind_of_order_is_decided_in_this_method": false, "net_moment_μB_per_formula_unit": 2.0, "magnetisation_T": 0.072, "site_moments_μB": {"Ni": 1.73}}, "ground_state": {"method": "r²SCAN+U+rVV10", "program": "dft", "energy_above_hull_meV_per_atom": 0}, "notes_on_the_results": {"notes": ["The lowest orders that were compared lie within 1 meV per magnetic atom of each other, so in this method the crystal would order only below about 10 K, if at all, unless other pairs of spins couple more strongly.", "The magnetic order is undecided, since the lowest states are too close to rank with confidence. One of them has opposed spins and no net moment, and the values are for another.", "This is the lowest state found from seven collinear starts. With the full k-points, and relaxed only where that promised a gain, the best other state, in which the share of Ni–Ni pairs that are opposed is none at 5.92 Å and all at 7.72 Å, lies within 0.1 meV per Ni of it."]}}